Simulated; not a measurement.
{"formula": "BaGa4Sn12", "space_group": "Im-3", "property": "relaxed structure and formation energy", "method": {"name": "r²SCAN", "program": "dft", "known_error": "On alloys and other crystals with few anions or none in our tests, it missed measured formation enthalpies by 0.05 eV per atom and volumes by 1.5% on average. Its competing phases and elements may have used any of our builds. Put on one zero, their energies agreed within 0.13 meV per atom in nine of ten, but about one magnetic run in fifty ended in another state."}, "notes": ["A learned potential took the relaxation's first steps, and DFT finished it. No distortion of lower symmetry was looked for, except any that an order of spins or orbitals brings, so the crystal may be unstable against one.", "The values with spin–orbit coupling rest on a further run, with no atom moved. All the others leave it out.", "The hull is built from a list of measured and predicted phases of these elements, in the same method. Most of those were relaxed by a learned potential and then loosely by DFT, which in a few left the potential's cell as it was.", "The states at the Fermi level are averaged over about 0.1 eV.", "The formation energy is relative to bcc Ba, α-Ga and grey Sn.", "Our list of phases has no other structure of this formula, so none was compared.", "r²SCAN puts grey tin, the reference for Sn, about 0.1 eV per atom too far below white tin, the metal (against the real difference in Mehl et al., arXiv:2010.07168). So a metal's formation energy can be about 0.1 eV too high for each Sn atom, as our fit to measured intermetallics also finds, with a wide scatter. That changes its energy above the hull only where elemental Sn is a competing phase."], "values": {"formation_energy_eV_per_atom": -0.029, "energy_above_hull_meV_per_atom": 120, "cohesive_energy_eV_per_atom": 3.12, "band_gap_eV": 0.0, "states_at_fermi_level_per_eV_per_atom": 0.47, "unenhanced_sommerfeld_coefficient_mJ_per_K2_per_mol_of_atoms": 1.11, "density_g_per_cm3": 6.5, "volume_Å3_per_atom": 27.68, "magnetic_order": "none", "formation_energy_with_spin_orbit_eV_per_atom": -0.028, "band_gap_with_spin_orbit_eV": 0.0, "states_at_fermi_level_with_spin_orbit_per_eV_per_atom": 0.47, "dimensions_of_bonding": 3, "is_polar": false, "nearest_neighbours_Å": {"Ga–Sn": 2.81, "Ba–Sn": 3.77}, "neighbours": {"Ba": "12 Sn at 3.77 Å", "Ga": "6 Sn at 2.81 Å [octahedron, angles 82 to 98°]", "Sn": "2 Ga at 2.81 Å, 2 Sn at 2.89 and 3.00 Å and 1 Ba at 3.77 Å [4 more Sn at 3.69 Å]"}, "lowest_mixture_of_other_formulas": [{"formula": "Sn", "share_of_atoms": 0.706}, {"formula": "BaGa4", "space_group": "I4/mmm", "share_of_atoms": 0.294, "formation_energy_eV_per_atom": -0.509, "structure_is_from": "the Materials Project"}], "energy_above_that_mixture_meV_per_atom": 120}, "structure": {"cell": {"a": 9.8}, "sites": [["Ba", "2a", 0, 0, 0], ["Ga", "8c", 0.25, 0.25, 0.25], ["Sn", "24g", 0, 0.1532, 0.3525]], "relaxed_in": "r²SCAN", "before_relaxation": {"source": "a calculated one from the Alexandria database", "space_group": "Im-3", "cell": {"a": 9.886}, "sites": [["Ba", "2a", 0, 0, 0], ["Ga", "8c", 0.25, 0.25, 0.25], ["Sn", "24g", 0, 0.1546, 0.3517]]}}, "notes_on_the_results": {"notes": ["No moments survive from a start with parallel spins."]}, "run_times": {"relaxation_and_ground_state": ["The learned potential PET-MAD, first guess at the structure, which DFT may not use (17 atoms): 25 s on 4 vCPUs (AMD EPYC).", "r²SCAN single point, 3 runs (17 atoms): from 12 s (5×5×5 k-mesh, light settings) to 22 s (6×6×6 k-mesh) on 4 vCPUs (Intel Xeon), summing to 52 s.", "r²SCAN single point (17 atoms, 5×5×5 k-mesh, spin-polarised, light settings): 9 s on 16 vCPUs (Intel Xeon).", "r²SCAN relaxation (17 atoms, 5×5×5 k-mesh, 4 steps): 5 s on 16 vCPUs (AMD EPYC).", "r²SCAN single point with band energies (17 atoms, 5×5×5 k-mesh, bands at 35 k-points): 15 s on 16 vCPUs (Intel Xeon).", "r²SCAN single point with density of states (17 atoms, 4×4×4 k-mesh, 8×8×8 k-mesh for the density of states): 15 s on 16 vCPUs (Intel Xeon).", "r²SCAN+SOC single point with density of states (17 atoms, 4×4×4 k-mesh, 8×8×8 k-mesh for the density of states): 36 s on 16 vCPUs (Intel Xeon).", "Together these used 26 vCPU-minutes."]}}